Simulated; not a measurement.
{"formula": "C10H8CoN6O4S2", "space_group": "P-1", "property": "electronic permittivity and Born charges", "method": {"name": "HSE06 perturbation theory, with the ions held, on the structure from r²SCAN+rVV10, in its magnetic order", "program": "dft", "known_error": "In our tests of HSE06 on 15 magnetic insulators, beside four in which it gave no value or didn't finish, the electronic permittivity was typically 6% from the measured one, and no crystal's mean error was much over 10%, except in two compounds of Eu, whose values were 20 and 51% too high, but no tested crystal was molecular or hydrogen-bonded or was made of layers or chains."}, "notes": ["The indices and the reflectance, at normal incidence, hold well below the gap and above the vibrations, and the polarisability is by Clausius and Mossotti's relation. A single permittivity is a mean over directions, and the single index and the reflectance follow from the mean electronic permittivity. The principal indices are listed lowest first, and the birefringence is their spread.", "Tensors have x along a and y in the plane of a and b, and a Born tensor is that of the atom at its site's listed position, with a row for each direction of the field. An element's sites are numbered in the structure's order.", "The structure's stability wasn't tested in HSE06.", "The remaining notes are on the crystal's structure and ground state.", "Without a U, the gap in r²SCAN+rVV10 of a compound with moments on an open d shell can be several times too narrow.", "r²SCAN+rVV10 can choose the wrong magnetic order, or give one to a crystal that really has none."], "caution": "Some of these results are doubtful; see the notes after them.", "values": {"electronic_permittivity": 3.42, "refractive_index": 1.85, "principal_refractive_indices": [1.711, 1.747, 2.068], "birefringence": 0.357, "reflectance_below_the_gap": 0.089, "electronic_polarisability_Å3_per_formula_unit": 35.9, "electronic_permittivity_tensor": [[3.06, -0.19, 0.13], [-0.19, 3.54, -0.64], [0.13, -0.64, 3.66]], "born_charges_e": [{"site": "Co", "mean": 2.74, "tensor": [[2.62, -0.04, 0.18], [-1.33, 2.33, -0.23], [0.7, 0.33, 3.27]]}, {"site": "C1", "mean": 1.07, "tensor": [[0.09, 0.48, -0.77], [0.4, 0.74, -1.51], [-0.61, -1.37, 2.38]]}, {"site": "C2", "mean": 0.03, "tensor": [[0.07, -0.06, 0.33], [-0.04, 0.33, 0.08], [0.38, -0.01, -0.31]]}, {"site": "C3", "mean": -0.01, "tensor": [[-0.19, 0.4, -0.19], [0.25, 0.04, 0.08], [-0.25, 0.14, 0.13]]}, {"site": "C4", "mean": 0.02, "tensor": [[0.22, -0.29, -0.08], [-0.34, -0.38, -0.04], [-0.05, -0.03, 0.21]]}, {"site": "C5", "mean": -0.03, "tensor": [[-0.23, 0.31, -0.18], [0.38, 0.15, 0.08], [-0.15, 0.06, 0.01]]}, {"site": "O1", "mean": -1.59, "tensor": [[-1.02, 0.21, -0.74], [0.23, -1.04, 0.62], [-0.82, 0.62, -2.71]]}, {"site": "O2", "mean": -1.58, "tensor": [[-1.13, 0.82, 0.03], [0.87, -2.78, 0.37], [-0.03, 0.26, -0.83]]}, {"site": "N1", "mean": 0.92, "tensor": [[0.36, -0.36, 0.54], [-0.29, 0.38, -0.67], [0.44, -1.02, 2.02]]}, {"site": "N2", "mean": -1.38, "tensor": [[-0.72, -0.32, 0.43], [-0.15, -1.18, 0.93], [0.3, 0.87, -2.24]]}, {"site": "N3", "mean": 0.95, "tensor": [[0.31, -0.72, 0.22], [-0.37, 2.38, -0.41], [0.14, -0.29, 0.16]]}, {"site": "H1", "mean": 0.34, "tensor": [[0.41, -0.14, 0.14], [-0.17, 0.29, -0.06], [0.21, -0.1, 0.3]]}, {"site": "H2", "mean": 0.29, "tensor": [[0.5, -0.22, 0], [-0.19, 0.27, 0.02], [-0.09, 0.07, 0.09]]}, {"site": "H3", "mean": 0.25, "tensor": [[0.24, 0.05, -0.12], [0.19, 0.24, -0.06], [-0.14, 0.01, 0.28]]}, {"site": "H4", "mean": 0.29, "tensor": [[0.32, 0.09, 0.01], [0.12, 0.27, -0.02], [0.01, -0.01, 0.28]]}, {"site": "S", "mean": -0.93, "tensor": [[-0.54, -0.22, 0.29], [-0.23, -0.87, 0.69], [0.31, 0.65, -1.39]]}]}, "structure": {"cell": {"a": 6.831, "b": 6.985, "c": 7.998, "alpha": 83.85, "beta": 65.76, "gamma": 75.52}, "sites": [["Co", "1a", 0, 0, 0], ["C", "2i", 0.1689, 0.2953, 0.6756], ["C", "2i", 0.1898, 0.9072, 0.5187], ["C", "2i", 0.1962, 1.0053, 0.3597], ["C", "2i", 0.3402, 0.5448, 0.9332], ["C", "2i", 0.4261, 0.3526, 0.9655], ["O", "2i", 0.0121, 0.181, 0.1867], ["O", "2i", 0.3375, 0.8769, 0.9367], ["N", "2i", 0.0064, 0.0957, 0.3411], ["N", "2i", 0.0874, 0.2102, 0.8132], ["N", "2i", 0.4145, 0.6924, 0.9681], ["H", "2i", 0.2159, 0.5877, 0.8771], ["H", "2i", 0.3361, 0.8318, 0.5414], ["H", "2i", 0.3479, 0.0172, 0.2449], ["H", "2i", 0.3681, 0.2308, 0.9436], ["S", "2i", 0.2848, 0.4081, 0.4873]], "relaxed_in": "r²SCAN+rVV10", "starting_structure": "a measured one from the Crystallography Open Database"}, "ground_state": {"method": "r²SCAN+rVV10", "program": "dft", "energy_above_hull_meV_per_atom": 480, "magnetic_order": "antiferromagnetic"}, "notes_on_the_results": {"notes": ["Light that passes straight through the layers has indices of 1.725 and 1.971, which differ by 0.246.", "Where the gap without exact exchange is narrow or closed, as it is here, HSE06's electronic permittivity can be far off."]}, "run_times": {"this_property": ["HSE06 single point (62 atoms, 18 k-points, spin-polarised): 4.8 min on 16 vCPUs (Intel Xeon).", "HSE06 DFPT permittivity and Born charges with their ground state (62 atoms, 18 k-points, further k-points of its own for the field's response, spin-polarised): 42 min on 32 vCPUs (Intel Xeon).", "Together these used 24 vCPU-hours."]}}